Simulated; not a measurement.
{"film": "amorphous InGaZnO₄ (cooled at 270 K/ps)", "defect": "one added O", "series": "Added O atoms in amorphous InGaZnO₄ (cooled at 270 K/ps), from site to site", "method": "Plane-wave PAW DFT in our DFT code, at the one k-point (¼, ¼, ¼) and at the film's own fixed lattice. r²SCAN found the structures, with the middle of a smooth cutoff at 330 eV in the searches and then at 540 eV. HSE06, DD-PBE0 and HISS are single points at those structures, at 510 eV. DD-PBE0 has 1/ε∞ = 0.279 of exact exchange, by the film's calculated ε∞, and HISS is a double range-separated hybrid. An even number of electrons was relaxed without spin, and then tested for a lower magnetic state in r²SCAN, but in the hybrids only at a peroxide's saddles with a narrow gap. \"HSE06, relaxed\" is no single point, but has each structure converged again in HSE06. At each charge DFT relaxed starting structures about the site. Where a first round of those gave a form of the wanted sort, with an even number of electrons, a learned potential proposed more. The lowest form of that sort was taken, which needn't be the lowest in the cell. Where hops were searched, it then settled, step by step, into any lower minimum that it reaches with its charge kept, either over less than 0.2 eV or, if that minimum is no hop away, by a way no higher than its lowest hop. The film wasn't annealed about it. At −2 the added O is an oxide ion like the rest, and is taken to be the one that is left over when all O are matched to the perfect film's sites by the least movement. At 0 two O are bonded, as a peroxide. The first starts lay within about 3.5 Å of the chosen O, and were followed wherever they relaxed to. The charge −1, which has one hole within 4.2 Å of the added O, was searched from their forms. A single hole counts as trapped if two atoms have at least 0.45 of its spin in r²SCAN, by Hirshfeld's moments. r²SCAN tends to spread a hole, and to distort the film too little about it. It may find none where a hybrid would, and the hybrids' single points may bind one too weakly. That, or a missed form, would make the correlation energy U too low. So a hole was also relaxed in HSE06 directly, with the metals pushed back from one O near the defect, and the spin set there. It began from r²SCAN's lowest minimum, or from the form with no hole, and r²SCAN's starts may include its result. In \"HSE06, relaxed\", levels and comparisons between sites take the lower of the two forms, unless that hole went over 4.2 Å away. Where it's over 0.1 eV the lower, those comparisons leave out the other methods' values that involve this charge, as a film's means always do. They leave out those values in every method where HSE06's hole didn't stay at the defect, and r²SCAN's lies over 0.2 eV above one that spread or went elsewhere. A formation energy has the Fermi level at the same method's conduction edge, counts O from ½O₂ at rest, and has Kumagai and Oba's correction for a charge's images. A level (q/q′) is the Fermi level at which those charges' lowest forms tie. Unless they say otherwise, levels are counted from the same method's conduction edge in the perfect cell, with its atoms at rest, so a positive one is in the band. The valence edge is that cell's highest filled level, and a level under it means that the holes would rather be in the band. Two charges' forms may lie at different places, and what is calculated from both then includes the energy of that move. The edges are from a 2×2×2 mesh through Γ. Electrons that spread over more than a quarter of the atoms are the band's, and give no value. Atoms' charges and spins, lengths and harmonic wavenumbers are r²SCAN's, the last with all but the defect's own atoms held. A free energy adds the ideal gases, those atoms' modes and an O₂'s spin states, less the chosen O's three modes for each O of the film that those atoms include or replace, and no other change in the film's vibrations or edges. To see whether the glass itself had relaxed, each of r²SCAN's forms was undone and relaxed, which can miss a gain. A form one hop away wasn't, and may include one. It's the end of a hop that was recorded, and others may end lower. In, Ga and Zn count as bonded to O, F or N within 2.65, 2.35 and 2.5 Å, and to Cl within 0.35 more. Two anions are bonded within 2.1 Å, or 2.3 with Cl. A metal's count of O leaves out an added O₂. Its bond to O is broken or made if it passes that length by 0.15 Å on both sides. Coordinates are in Å from the middle of the defect's anions, or from the O that has most of a lone hole, as are a form's distances to the chosen site and to other forms. The film's change leaves out any atom that is added or taken out, with its bonds.", "film's_making": "The film is modelled by 8 cubic, periodic and stoichiometric cells of 168 atoms, with no surface and no hydrogen of their own. A learned potential cooled each from a melt, at 270 K/ps from 1,900 to 700 K, at no pressure. r²SCAN relaxed the cells to zero pressure, though a cube keeps a shear stress of about 1 GPa, and aged them: it put a vacancy (neutral, and +2) or a proton at each O, or a hydride beside each metal atom, relaxed, undid that and relaxed again, and kept any form that was over 0.04 eV lower with no O–O or metal–metal bond. A wider search can still find lower ones. A sputtered or ALD film isn't made so, and its structure may differ.", "known_errors": "At 30 sites of ten such defects in three compositions, r²SCAN's search was repeated with up to twice the starts and other random shakes. Of their 55 forms, 51 kept their energy within 0.05 eV. The other four differed by 0.3 to 0.5 eV (20 to 35% of r²SCAN's mean gap), two each way, so a search can miss a lower form. In cells four times as large, relaxed again in r²SCAN at the lower cutoff and with no new search, 55 formation energies moved by 0.13 eV, and 39 levels by 0.12 (root mean squares; both about 9% of that gap). Those of charged added O, of two holes and of two trapped electrons moved by up to 0.5. At the same structures, 16 r²SCAN levels differed in VASP by 0.04 eV, and 47 formation energies by 0.08 (root mean squares; 3 and 6% of that gap). From each method's conduction edge, 27 two-electron levels of added O, and of N, F or Cl in an O's place, lay on average 0.60 eV higher in r²SCAN than in the RPA with G₀W₀'s edge, and 0.42 higher in HSE06 (20 and 14% of G₀W₀'s gap). DD-PBE0's and HISS's differed from the RPA's by 2 and 4% of it (root mean squares).", "lab_check": "No energy or level of this defect in an amorphous film was compared with a measurement, so those and their trends with composition are unchecked. We found no sound measured energy of a peroxide of In, Ga or Zn. In crystals, the enthalpies of making Li₂O₂, SrO₂ and BaO₂ from their metals' oxides and O₂ were compared with measured ones, at 298 K and with r²SCAN's harmonic modes. HSE06's were too high by 0.29 eV for each added O (a root mean square; 49% of their size), which misses our bar of 0.2 eV, DD-PBE0's by 49%, HISS's by 41% and r²SCAN's by 27%. HSE06's changes between metals were off by 17% of the measured changes, within our bar of 50%. HSE06's gap of amorphous InGaZnO₄ is 21% under measured ones, and DD-PBE0's and HISS's are 8 to 9% over.", "cell": {"atoms": "In24 Ga24 Zn24 O96", "side_Å": 13.05, "film's_density_g/cm³": 5.75}, "site": "cell 2, site 133, an O that was chosen at random, apart from its cell's others", "cell's_gap_eV": {"r²SCAN": 1.41, "HSE06": 2.52, "DD-PBE0": 3.5, "HISS": 3.42, "HSE06, relaxed": 2.54}, "calculated_static_permittivity_in_the_correction": 12.3, "charges": [{"charge": "0", "starting_structures": "51", "it_is": "a peroxide ion", "bonds": ["O–O at 1.477 Å"], "its_anions": [{"atom": "O", "its_metals_(and_how_many_O_each_has)": "In at 2.15 Å (6 O), In at 2.21 Å (6 O), Zn at 2.36 Å (5 O)", "Bader_charge_e": -0.74}, {"atom": "O", "its_metals_(and_how_many_O_each_has)": "Zn at 1.99 Å (4 O), Zn at 2.12 Å (4 O)", "Bader_charge_e": -0.67}], "from_the_chosen_site_Å": 3.86, "film's_change": {"furthest_move": "Zn by 0.92 Å", "move_over_0.5_Å": "3 Zn and 1 O", "bonds_broken": "4 Zn–O", "bonds_made": "2 Zn–O"}, "atoms_within_3.5_Å_xyz": "O -0.51 -0.31 0.43; O 0.51 0.31 -0.43; Zn 0.03 2.23 -0.49; Zn 1.24 -1.12 -1.83; In -1.08 -2.33 -0.26; In -1.92 0.88 1.54; Zn 0.61 -1.11 2.35; O -1.34 -1.16 -2.05; O 2.23 -1.47 1.26; O -0.61 2.63 1.29; O 0.07 0.67 2.99; Zn 3.04 0.10 0.38; O 0.83 -2.84 -1.03; O -1.47 2.13 -1.78; O -0.31 -2.70 1.67; Zn 1.15 2.21 2.24; O 2.97 -0.31 -1.52; O -3.37 0.82 -0.18", "its_own_atoms'_wavenumbers_cm⁻¹": [874, 531, 435, 283, 249, 228], "highest_filled_Kohn–Sham_level,_where_it's_over_the_valence_edge_and_lies_at_the_defect,_from_the_conduction_edge_eV": {"HSE06, relaxed": -2.38}, "formation_energy_eV": {"r²SCAN": 0.5, "HSE06": 0.71, "DD-PBE0": 0.72, "HISS": 0.76, "HSE06, relaxed": 0.7}, "to_add_for_a_free_energy_eV": {"against": "0.2 bar of O₂"}}, {"charge": "−1", "starting_structures": "18, of which 12 trapped their charge on other atoms and 1 spread the hole over many atoms", "its_anions": [{"atom": "O", "its_metals_(and_how_many_O_each_has)": "Zn at 2.13 Å (5 O), In at 2.22 Å (6 O), Zn at 2.25 Å (5 O), In at 2.32 Å (6 O)", "Bader_charge_e": -0.94, "spin": 0.61}], "atoms_with_at_least_0.1_of_the_hole's_spin": [{"atom": "O", "its_metals_(and_how_many_O_each_has)": "Zn at 2.13 Å (5 O), In at 2.22 Å (6 O), Zn at 2.25 Å (5 O), In at 2.32 Å (6 O)", "Bader_charge_e": -0.94, "spin": 0.61, "is_the_defect's_own_atom": true}, {"atom": "O", "its_metals_(and_how_many_O_each_has)": "Ga at 1.82 Å (4 O), Zn at 1.99 Å (5 O), In at 2.21 Å (5 O)", "Bader_charge_e": -1.21, "spin": 0.17, "from_the_first_Å": 2.53, "is_the_defect's_own_atom": false}], "from_the_chosen_site_Å": 5.12, "film's_change": {"furthest_move": "O by 0.80 Å", "move_over_0.5_Å": "1 O, 1 Zn and 1 In", "bonds_broken": "1 In–O and 1 Zn–O", "bonds_made": "1 In–O and 2 Zn–O"}, "atoms_within_3.5_Å_xyz": "O 0.00 0.00 0.00; Zn -1.86 -0.55 -0.89; In 1.21 1.62 0.93; Zn 1.03 -1.39 -1.43; In -0.86 -0.45 2.11; O 1.12 -2.23 0.38; O 1.35 -0.17 2.37; O -2.17 -1.52 0.79; O -2.04 1.38 -1.26; O -0.92 -1.57 -2.24; O 2.83 0.75 -0.07; O -0.65 2.41 1.56; O 1.08 2.63 -1.08; Ga 2.24 1.33 -1.73; Ga -2.23 2.28 0.48; O -2.73 0.87 1.62; Ga 2.18 -1.73 1.77; O 1.83 -0.16 -2.76", "formation_energy_eV": {"r²SCAN": -0.02, "HSE06": 0.34, "DD-PBE0": -0.05, "HISS": 0.13, "HSE06, relaxed": 0.27}, "of_which_the_images'_correction_in_r²SCAN_eV": 0.08, "the_hole_as_it_relaxed_in_HSE06_directly,_with_that_method's_lengths_and_spins": {"its_anions": [{"atom": "O", "its_metals_(and_how_many_O_each_has)": "Zn at 2.19 Å (5 O), In at 2.23 Å (6 O), In at 2.33 Å (6 O), Zn at 2.44 Å (5 O)", "spin": 0.8}], "atoms_with_at_least_0.1_of_the_hole's_spin": [{"atom": "O", "its_metals_(and_how_many_O_each_has)": "Zn at 2.19 Å (5 O), In at 2.23 Å (6 O), In at 2.33 Å (6 O), Zn at 2.44 Å (5 O)", "spin": 0.8, "is_the_defect's_own_atom": true}], "from_the_chosen_site_Å": 5.13, "from_the_other_charges'_forms_Å": {"0": 6.3, "−2": 0.6}, "film's_change": {"furthest_move": "O by 0.78 Å", "move_over_0.5_Å": "1 O, 1 Zn and 1 In", "bonds_broken": "1 In–O and 1 Zn–O", "bonds_made": "1 In–O and 2 Zn–O"}, "formation_energy_eV": {"HSE06, relaxed": 0.27}}}, {"charge": "−2", "starting_structures": "48", "it_is": "an oxide ion", "its_anions": [{"atom": "O", "its_metals_(and_how_many_O_each_has)": "Ga at 2.03 Å (5 O), Zn at 2.04 Å (5 O), In at 2.12 Å (6 O), In at 2.14 Å (6 O)", "Bader_charge_e": -1.3}], "from_the_chosen_site_Å": 5.15, "film's_change": {"furthest_move": "Zn by 0.79 Å", "move_over_0.5_Å": "2 Zn, 3 O and 1 In", "bonds_broken": "1 In–O and 1 Zn–O", "bonds_made": "1 In–O and 2 Zn–O"}, "atoms_within_3.5_Å_xyz": "O 0.00 0.00 0.00; Ga -1.37 1.50 0.13; Zn -1.31 -1.02 -1.17; In 1.62 1.16 0.73; In -0.48 -0.97 1.84; O -1.65 0.84 -1.77; O -0.28 1.99 1.62; O -1.75 -2.03 0.45; O -2.40 0.43 1.30; O 1.77 -0.68 2.10; O 1.39 2.25 -1.22; O 3.04 0.23 -0.48; Zn 1.56 -2.01 -1.79; O 1.51 -2.73 0.03; O -0.46 -2.06 -2.54; Ga 2.36 0.93 -2.15", "its_own_atoms'_wavenumbers_cm⁻¹": [567, 453, 395], "formation_energy_eV": {"r²SCAN": -0.98, "HSE06": -1.07, "DD-PBE0": -1.9, "HISS": -1.76, "HSE06, relaxed": -1.14}, "of_which_the_images'_correction_in_r²SCAN_eV": 0.4, "to_add_for_a_free_energy_eV": {"against": "0.2 bar of O₂"}}], "between_the_charges'_forms_in_r²SCAN_Å": {"0 and −1": 6.4, "0 and −2": 6.0, "−1 and −2": 0.7}, "levels_from_the_conduction_edge_eV": {"(0/−2)": {"r²SCAN": -0.74, "HSE06": -0.89, "DD-PBE0": -1.31, "HISS": -1.26, "HSE06, relaxed": -0.92}, "(0/−1)": {"r²SCAN": -0.52, "HSE06": -0.37, "DD-PBE0": -0.77, "HISS": -0.63, "HSE06, relaxed": -0.43}, "(−1/−2)": {"r²SCAN": -0.96, "HSE06": -1.42, "DD-PBE0": -1.85, "HISS": -1.89, "HSE06, relaxed": -1.41}}, "those_levels_over_the_valence_edge_eV": {"(0/−2)": {"r²SCAN": 0.67, "HSE06": 1.63, "DD-PBE0": 2.19, "HISS": 2.16, "HSE06, relaxed": 1.62}, "(0/−1)": {"r²SCAN": 0.89, "HSE06": 2.15, "DD-PBE0": 2.73, "HISS": 2.79, "HSE06, relaxed": 2.11}, "(−1/−2)": {"r²SCAN": 0.45, "HSE06": 1.11, "DD-PBE0": 1.65, "HISS": 1.53, "HSE06, relaxed": 1.14}}, "correlation_energy_U,_the_second_electron's_level_less_the_first's_eV": {"r²SCAN": -0.44, "HSE06": -1.05, "DD-PBE0": -1.08, "HISS": -1.26, "HSE06, relaxed": -0.97}, "stablest_of_these_charges_at_the_conduction_edge,_before_any_hop": {"r²SCAN": "−2", "HSE06": "−2", "DD-PBE0": "−2", "HISS": "−2", "HSE06, relaxed": "−2"}, "those_methods_agree_on_it": true, "notes": ["At charge −2, this is the form into which it settled while its hops were searched, 0.02 eV under the first search's lowest in r²SCAN.", "At charge 0, this is the form into which it settled while its hops were searched, 0.06 eV under the first search's lowest in r²SCAN.", "At charge −1, r²SCAN's search also reached a form that is 0.21 eV lower, but isn't counted, as it traps its charge on other atoms."], "note_on_the_runs": "A run of rough relaxations has up to four, with the time of all and the steps of the longest.", "run_times": ["rough r²SCAN relaxations of a search, in our DFT code, 51 runs (168 to 169 atoms): 190 to 3,814 s each on 4 vCPUs (AMD EPYC, Intel Xeon).", "relaxations with a learned potential, and not DFT, 2 runs (169 atoms): 6 to 9 s each on one shared H100.", "r²SCAN relaxation and single point, in our DFT code, 13 runs (168 to 169 atoms): 167 to 745 s each on 8 vCPUs (AMD EPYC, Intel Xeon).", "single points in HSE06, DD-PBE0, HISS, with the search for lower states, in our DFT code, 6 runs (169 atoms): 40 to 133 s each on one H100.", "HSE06 relaxation and single point, in our DFT code, 8 runs (169 atoms): 23 to 68 s each on one H100.", "r²SCAN force constants by finite differences, in our DFT code, 5 runs (168 to 169 atoms): 232 to 545 s each on 8 vCPUs (AMD EPYC, Intel Xeon).", "the molecule O₂ in each method, in our DFT code (2 atoms): 69 s on one H200.", "rough r²SCAN relaxations of a search, in our DFT code (168 atoms): 31 s on 8 vCPUs (AMD EPYC).", "single points in HSE06, DD-PBE0, HISS, with the search for lower states, in our DFT code (168 atoms): 40 s on one H200.", "HSE06 relaxation and single point, in our DFT code (168 atoms): 22 s on one H200.", "single points in r²SCAN, HSE06, DD-PBE0, HISS, with the search for lower states, in our DFT code (168 atoms): 123 s on one H200.", "single points in HSE06, with the search for lower states, in our DFT code (168 atoms): 35 s on one H200."]}